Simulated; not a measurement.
{"formula": "Sr2PdTeO6", "space_group": "C2/m", "property": "large polarons", "method": {"name": "r²SCAN, by Fröhlich's model and Feynman's solution of it, from the band masses, the Born charges and the vibrations at Γ", "program": "dft", "known_error": "In our tests on six simple semiconductors and halides, the electrons' coupling lay within 20% of the value that follows from measurements in five (listed by Devreese, arXiv:cond-mat/0004497) and was half of it in CuCl (whose measured phonon we took from memory), and holes, edges of d or f bands and compounds of Pb, Bi or Po weren't tested."}, "notes": ["Spin–orbit coupling is left out. Where an edge is made of the levels of Te, other than s levels, it can change that carrier's mass severalfold, and the other values change with the mass.", "Masses are in electron masses, at the polar phonons' energy from each band edge, and α is the Fröhlich coupling. The model leaves out short-range forces, which can trap a carrier whatever its α.", "Here k is in the reciprocal vectors of the cell that is given.", "The remaining notes are on the crystal's structure and ground state.", "In our tests on compounds of Rh, Ir, Pd, Pt or Au with oxygen or a halogen, the gap in r²SCAN was typically 30 to 50% narrower than HSE06's, which may itself be too wide."], "caution": "Some of these results are doubtful; see the notes after them.", "structure": {"cell": {"a": 10.762, "b": 5.406, "c": 5.052, "beta": 109.76}, "sites": [["Sr", "4i", 0.2309, 0, 0.7158], ["Pd", "2a", 0, 0, 0], ["Te", "2d", 0, 0.5, 0.5], ["O", "4i", 0.3263, 0, 0.2307], ["O", "8j", 0.0715, 0.2494, 0.3115]], "relaxed_in": "r²SCAN", "starting_structure": "a calculated one from the Alexandria database"}, "values": {"electron_frohlich_coupling": 4.27, "electron_polaron_binding_meV": 245, "electron_polaron_mass_m_e": null, "hole_frohlich_coupling": null, "hole_polaron_binding_meV": null, "hole_polaron_mass_m_e": null, "mean_longitudinal_polar_phonon_meV": 55}, "ground_state": {"method": "r²SCAN", "program": "dft", "energy_above_hull_meV_per_atom": 14, "magnetic_order": "none"}, "notes_on_the_results": {"notes": ["ε∞ is 4.50 and ε₀ is 11.6, and 1/ε∞ − 1/ε₀, as a mean over directions, is 0.136. The longitudinal polar modes that screen most lie between 21 and 90 meV. One mean stands for them only roughly.", "Electrons, at a point near k = (0, 0.5, 0.5): the conductivity mass is 2.5, and α uses ⟨√m⟩² = 3.7. Summed over the polar modes, α is 4.27, and with a mean phonon of 54 meV the length √(ħ/2mω) is 4.4 Å. The polaron is bound by 245 meV, and its mass is 15. With the band's anisotropy, the coupling is taken to add to the polaron's mass as α = 5.75 would in a round band. By direction and band, the masses run from about 1.3 to 30 or more, so one mass stands for them only roughly. The polaron's mass counts as no value, since at so strong a coupling it rises steeply with any error in α, and the carrier may trap itself.", "Holes, at the zone-boundary point k = (0.5, 0.5, −0.5): the conductivity mass is 2.6, and α uses ⟨√m⟩² = 4.8. Summed over the polar modes, α is 4.94, and with a mean phonon of 54 meV the length √(ħ/2mω) is 3.8 Å. The polaron is bound by 285 meV, and its mass is 21. With the band's anisotropy, the coupling is taken to add to the polaron's mass as α = 6.26 would in a round band. By direction and band, the masses run from about 1.7 to 500 or more, so one mass stands for them only roughly. The polaron's mass is unsure, since at so strong a coupling it rises steeply with any error in α, and the carrier may trap itself. None of these numbers for the holes counts as a value, since in some directions their band turns back short of the energy at which its mass is fitted, which can make the conductivity mass several times too light, and since in r²SCAN another valley at a point near k = (0, 0.52, 0.5), or a flat stretch of the band, lies within 0.05 eV of their edge, and the model leaves that out."]}, "run_times": {"this_property": ["r²SCAN DFPT Γ-point phonons, permittivity and Born charges with their ground state (10 atoms, 120 k-points, further k-points of its own for the field's response): 42 s on 16 vCPUs (AMD EPYC).", "r²SCAN single point with band energies, 2 runs (10 atoms, 72 k-points): 6 s (bands at 189 k-points) and 7 s (bands at 196 k-points) on 16 vCPUs (AMD EPYC).", "r²SCAN single point with band energies, 2 runs (10 atoms, 72 k-points, bands at 15 k-points): 6 to 9 s each on 4 vCPUs (AMD EPYC).", "Together these used 16 vCPU-minutes."]}}